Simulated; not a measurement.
{"formula": "La3RhGa3", "space_group": "C2/m", "property": "plasma frequency and Fermi velocity", "method": {"name": "r²SCAN", "program": "The DFT code and BoltzTraP2 26.3.1", "known_error": "In our tests on 28 metals, its plasma frequencies missed the measured ones by 13% in the median and were mostly too high, most of all in the magnets Fe and FeSn, at 1.7 and 2.6 times the measured."}, "notes": ["BoltzTraP2 interpolated the bands from 3692 irreducible k-points. The sums over the Fermi surface are at 300 K, without spin–orbit coupling. The plasma frequency is Drude's, unscreened. All electrons are taken to have one mean free path λ, which isn't calculated. Correlations that make electrons heavier are left out."], "structure": {"cell": {"a": 11.204, "b": 4.459, "c": 14.719, "beta": 107.12}, "sites": [["La", "4i", 0.015, 0, 0.3859], ["La", "4i", 0.1121, 0, 0.9206], ["La", "4i", 0.2315, 0, 0.2376], ["Rh", "4i", 0.2604, 0, 0.6169], ["Ga", "4i", 0.3241, 0, 0.4639], ["Ga", "4i", 0.4024, 0, 0.9252], ["Ga", "4i", 0.4698, 0, 0.7662]], "relaxed_in": "r²SCAN", "starting_structure": "a calculated one from the Alexandria database"}, "values": {"plasma_frequency_eV": 2.23, "rms_fermi_velocity_1e5_m_per_s": 2.6, "resistivity_times_mean_free_path_1e-16_ohm_m2": 27.6, "lowest_plasma_frequency_eV": 2.01, "highest_plasma_frequency_eV": 2.53, "resistivity_times_mean_free_path_along_best_axis_1e-16_ohm_m2": 22.6, "resistivity_times_mean_free_path_along_worst_axis_1e-16_ohm_m2": 33.4}, "ground_state": {"method": "r²SCAN", "program": "dft", "energy_above_hull_meV_per_atom": 46, "magnetic_order": "none"}, "notes_on_the_results": {"notes": ["The plasma frequency is 2.53 eV at 2° from a, 2.13 along b and 2.01 at 2° from the normal to the ab plane, with a root mean square of 2.23. On their own k-mesh, these sums have 0.71 states per eV and atom at the Fermi level.", "The resistivity times λ is 22.6 × 10⁻¹⁶ Ω m² at 2° from a, 29.0 along b and 33.4 at 2° from the normal to the ab plane, with a harmonic mean of 27.6."]}, "run_times": {"this_property": ["r²SCAN single point with band energies, 11 runs (14 atoms, 144 k-points): from 24 s (bands at 82 k-points) to 2.1 min (bands at 1,230 k-points) on 16 vCPUs (AMD EPYC), summing to 13 min.", "BoltzTraP2, band interpolation and Boltzmann transport, 4 runs (14 atoms): from 3 s (10 bands, 82 irreducible k-points) to 9 s (11 bands, 1,256 irreducible k-points) on 4 vCPUs (AMD EPYC), summing to 20 s.", "BoltzTraP2, band interpolation and Boltzmann transport (14 atoms, 11 bands, 3,692 irreducible k-points): 37 s on 32 vCPUs (AMD EPYC).", "Together these used 3.8 vCPU-hours."]}}